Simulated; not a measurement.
{"formula": "CaEu(OH)2Cl2", "space_group": "P3m1", "property": "relaxed structure and formation energy", "method": {"name": "r²SCAN", "program": "dft", "known_error": "On oxides and halides in our tests, it missed measured formation enthalpies by 0.07 eV per atom and volumes by 1% on average. Its competing phases and elements may have used any of our builds. Put on one zero, their energies agreed within 0.13 meV per atom in nine of ten, but about one magnetic run in fifty ended in another state."}, "notes": ["A learned potential took the relaxation's first steps, and DFT finished it. No distortion of lower symmetry was looked for, except any that an order of spins or orbitals brings, so the crystal may be unstable against one.", "The hull is built from a list of measured and predicted phases of these elements, in the same method. Most of those were relaxed by a learned potential and then loosely by DFT, which in a few left the potential's cell as it was.", "The formation energy leaves out zero-point energy, which matters with so much hydrogen.", "A label such as O1 counts that element's sites, in the structure's order.", "Our list of phases has no other structure of this formula, so none was compared.", "r²SCAN can make the volume of a compound of divalent Eu 5% too small.", "r²SCAN can choose the wrong magnetic order, or give one to a crystal that really has none."], "caution": "Some of these results are doubtful; see the notes after them.", "structure": {"cell": {"a": 3.987, "c": 9.823}, "sites": [["Ca", "1a", 0, 0, 0], ["Eu", "1b", "1/3", "2/3", 0.5002], ["O", "1c", "2/3", "1/3", 0.4258], ["O", "1c", "2/3", "1/3", 0.9407], ["H", "1c", "2/3", "1/3", 0.3274], ["H", "1c", "2/3", "1/3", 0.8423], ["Cl", "1a", 0, 0, 0.695], ["Cl", "1b", "1/3", "2/3", 0.1814]], "relaxed_in": "r²SCAN", "before_relaxation": {"source": "a calculated one from the Open Quantum Materials Database", "space_group": "P3m1", "cell": {"a": 3.888, "c": 9.853}, "sites": [["Ca", "1a", 0, 0, 0], ["Eu", "1b", "1/3", "2/3", 0.4988], ["O", "1c", "2/3", "1/3", 0.4257], ["O", "1c", "2/3", "1/3", 0.9339], ["H", "1c", "2/3", "1/3", 0.3264], ["H", "1c", "2/3", "1/3", 0.8345], ["Cl", "1a", 0, 0, 0.6871], ["Cl", "1b", "1/3", "2/3", 0.181]]}}, "values": {"formation_energy_eV_per_atom": -2.312, "energy_above_hull_meV_per_atom": 9, "cohesive_energy_eV_per_atom": 4.46, "band_gap_eV": 0.9, "gap_is_direct": false, "least_direct_gap_eV": 1.03, "density_g_per_cm3": 3.65, "volume_Å3_per_atom": 16.9, "magnetic_order": "ferromagnetic", "kind_of_order_is_decided_in_this_method": false, "net_moment_μB_per_formula_unit": 7.0, "dimensions_of_bonding": 3, "is_polar": true, "nearest_neighbours_Å": {"O–H": 0.97, "Ca–O": 2.37, "Eu–O": 2.42, "H–Cl": 2.71}, "neighbours": {"Ca": "3 O at 2.37 Å and 4 Cl (3 at 2.91 and 1 at 3.00 Å)", "Eu": "3 O at 2.42 Å and 4 Cl (3 at 2.99 and 1 at 3.13 Å)", "O1": "1 H at 0.97 Å and 3 Eu at 2.42 Å", "O2": "1 H at 0.97 Å and 3 Ca at 2.37 Å", "H1 and H2": "1 O at 0.97 Å, facing 3 Cl at 2.71 to 2.72 Å (O–H···Cl 122°)", "Cl1": "3 H at 2.72 Å (bonded to other atoms), 3 Eu at 2.99 Å and 1 Ca at 3.00 Å", "Cl2": "3 H at 2.71 Å (bonded to other atoms), 3 Ca at 2.91 Å and 1 Eu at 3.13 Å"}, "shortest_distances_of_other_pairs_Å": {"Ca–Ca": 3.99, "Eu–Eu": 3.99}, "lowest_mixture_of_other_formulas": [{"formula": "Ca(OH)Cl", "space_group": "P6_3mc", "share_of_atoms": 0.5, "formation_energy_eV_per_atom": -2.35, "structure_is_from": "the Materials Project"}, {"formula": "Eu(OH)Cl", "space_group": "P6_3mc", "share_of_atoms": 0.5, "formation_energy_eV_per_atom": -2.291, "structure_is_by_analogy": true}], "energy_above_that_mixture_meV_per_atom": 9}, "notes_on_the_results": {"notes": ["Through its 3 O and 4 Cl, Ca shares edges with 6 Ca, and corners with 6 Eu. Through its 3 O and 4 Cl, Eu shares edges with 6 Eu, and corners with 6 Ca.", "The formation energy is relative to fcc Ca, distorted bcc Eu (antiferromagnetic in r²SCAN), O₂ molecules, H₂ molecules and Cl₂ molecules.", "The magnetic order is undecided, since the lowest states are too close to rank with confidence.", "The gap depends on the order: in r²SCAN and on the same k-points, another state, with opposed spins and no net moment, has a gap that is 0.07 eV wider.", "The band gap is indirect, from K to Γ. Both edges of the gap belong to the majority spin. The least direct gap within one spin lies at Γ. r²SCAN puts europium's filled 4f states too high, so the real gap may be much wider than r²SCAN's."]}, "run_times": {"relaxation_and_ground_state": ["The learned potential PET-OMat, first guess at the structure, which DFT may not use (8 atoms): 8 s on 4 vCPUs (Intel Xeon).", "r²SCAN single point, 5 runs (spin-polarised): from 20 s (8 atoms, 72 k-points) to 37 s (16 atoms, 128 k-points, light settings) on 4 vCPUs (Intel Xeon), summing to 2.3 min.", "r²SCAN single point, 5 runs (spin-polarised): from 8 s (16 atoms, 72 k-points, light settings) to 47 s (32 atoms, 64 k-points, light settings) on 16 vCPUs (Intel Xeon), summing to 2.1 min.", "r²SCAN relaxation (8 atoms, 144 k-points, spin-polarised, 5 steps): 28 s on 4 vCPUs (Intel Xeon).", "r²SCAN single point with band energies (8 atoms, 400 k-points, bands at 111 k-points, spin-polarised): 35 s on 16 vCPUs (Intel Xeon).", "r²SCAN single point with band energies (8 atoms, 400 k-points, bands at 12 k-points, spin-polarised): 32 s on 4 vCPUs (Intel Xeon).", "Together these used 56 vCPU-minutes."]}}